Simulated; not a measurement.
{"compound": "Ti(C7H7)(C5H4Me)", "formula": "C13H14Ti", "g_per_mol": 218.1, "ligands_with_charges_guessed_from_their_bond_lengths": {"C7H7": "C1=CC=C[CH-]C=C1, bound by 7 C in the start", "C5H4Me": "Cc1cc[cH-]c1, bound by 5 C in the start"}, "crystal": "This packing is hypothetical. The start is the measured structure of Zr(C7H7)(C5H4Me) (at 173 K, Niinistö et al., 2012, doi:10.1021/cm2030735; COD 4001659), with its Zr replaced by Ti. A real crystal of the compound, if there is one, may pack or join in another way, which would probably make it less volatile. As it's used here, it's in P2_1/c and is made of molecules, with 4 C13H14Ti in a primitive cell.", "method": "Plane-wave PAW DFT in VASP 6.6.1, at 520 eV, without spin–orbit coupling. rev-vdW-DF2 relaxed the crystal, with its cell and in its starting symmetry unless a mode at Γ proved clearly unstable, and the free molecule. r²SCAN-D4, r²SCAN+rVV10 and, in all but the dearest crystals, PBE0-D4 are single points on those structures. The compound is taken to stay this crystal and to evaporate whole: melting, other crystal forms, the loss of a ligand and decomposition weren't calculated, so a value doesn't show that it can be sublimed. Each molecule is in a cube that keeps it over 9 Å from its images, with a dipole correction. The crystal's k-mesh is 2×2×2 for its energies, in a primitive cell of 7.9×11.2×12.5 Å, and repeats over at least 10.5 Å for its relaxation. PBE0's exact exchange is cut off at 7 Å in both phases. No larger or smaller molecule was tried in the vapour. Every method shares rev-vdW-DF2's harmonic vibrations. The crystal has no thermal expansion or disorder, which overstates the entropy of sublimation and the pressure. The gas is ideal, with one conformer and any mirror image. Above its melting point the real pressure is the liquid's, which is lower. The vibrations come from finite differences, of 0.007 Å in the gas and 0.015 Å in the crystal, in a cell of 224 atoms at one k-point, with Phonopy and no dipole–dipole correction. Imaginary modes count as real, and none as under 8 cm⁻¹. By our own approximation, each group that can turn has a weak further spring, so that its entropy tends to a free rotor's and doesn't grow without limit.", "known_errors": ["In a check against measurements, rev-vdW-DF2 met our marks for enthalpies and temperatures, but missed our mark for changes between like compounds. They're mostly halides, carbonyls, cyclopentadienyls and β-diketonates, with no amide or alkoxide. Some vibrations, single points and gases' shapes were redone after its first scores.", "On 69 measured crystals the enthalpy's mean error was 13% in rev-vdW-DF2, 13% in r²SCAN-D4, 19% in r²SCAN+rVV10 and 11% in PBE0-D4, with biases of +8%, +3%, +17% and +3%. Part of that is the measurements', as two of one compound differ by 13% on average, in the 39 that have several. In rev-vdW-DF2 the change between 92 like pairs was off by 14 kJ/mol (81% of its mean size), with the right sign in 40 of the 53 changes of 10 kJ/mol or more.", "On 29, the kelvins at which a measured pressure is reached were off by 8%, 12%, 8% and 12%, in that order of methods, and the pressures by a mean 1.0, 1.6, 1.0 and 1.7 powers of ten. For the 16 metal-organics, hypothetical packings included, log10 of the calculated pressure over the measured one averaged +1.2, +1.9, +0.1 and +2.4, and 9 M(acac)3's entropies of sublimation were 12 to 20% too high, which r²SCAN+rVV10's high enthalpies offset.", "Hypothetical packings were off by 24% in 25 enthalpies and 15% in 6 temperatures, in rev-vdW-DF2. The worst temperature, ZrBr4's, was off by -44%.", "A second DFT program, our DFT code, repeated 44 early crystals' static energies on the same structures. It differed by a mean 1.5% in r²SCAN+rVV10, but was always lower in rev-vdW-DF2: by 4 to 7% for compounds with carbon, and by up to 18% for halides.", "In small crystals, 680 eV (six tested) or finer grids (five) moved the static energies by 0.6% at most. Another 3 Å on the least vacuum and the mesh's least repeat (eleven) moved them by up to 0.3%, or 2% in SbI3. A larger cell for the vibrations moved six crystals' entropies by up to 1.6%, and their lowest optical modes by up to 7%, but in 39 whose first cell had forces of over 0.04 eV/Å it moved the entropy by up to 6%, and in 17 of those a low mode by 10 to 58%. ", "For a random 30 early molecules of over 35 atoms, a longer search of the gas's shapes, from another seed, gained at most 0.6 kJ/mol (0.3% of the static energy). "], "spin": {"net_unpaired_electrons": "0", "about": "The lowest that was found in r²SCAN, for the molecule relaxed in each of its lower spins. It's held in both phases, with the crystal's molecules parallel.", "others_in_kJ_per_mol_above_it": {"2": 103}}, "sublimation": [{"change": "Ti(C7H7)(C5H4Me), crystal → Ti(C7H7)(C5H4Me), gas", "static_energy_kJ_per_mol": {"rev-vdW-DF2": 103.9, "r²SCAN-D4": 92.1, "r²SCAN+rVV10": 107.7, "PBE0-D4": 89.0, "range": "18.7 kJ/mol, 19% of their mean size"}, "enthalpy_at_298_K_kJ_per_mol": {"rev-vdW-DF2": 98.2, "r²SCAN-D4": 86.4, "r²SCAN+rVV10": 101.9, "PBE0-D4": 83.3, "range": "18.6 kJ/mol, 20% of their mean size"}, "entropy_at_298_K_and_1_bar_J_per_mol_K": 201, "zero_point_change_kJ_per_mol": -2.9}], "vapour_pressure_over_the_crystal": {"°C": [25, 50, 100, 150], "log10_Pa": {"r²SCAN-D4": [1.6, 4.8], "r²SCAN+rVV10": [-2.3, -1.0, 1.2, 2.9], "PBE0-D4": [0.9, 2.1, 3.8, 5.2]}, "K_at_which_it_is_133_Pa_(1_Torr)": {"rev-vdW-DF2": 384, "r²SCAN-D4": 337, "r²SCAN+rVV10": 399, "PBE0-D4": 325, "range": "74 K, 20% of their mean size"}}, "parts_of_the_first_static_energy_kJ_per_mol": {"parting_the_rigid_molecules_in_rev-vdW-DF2": 105.4, "their_relaxing_in_the_gas_in_rev-vdW-DF2": -1.5, "the_D4_term_of_r²SCAN-D4": 54.5, "the_D4_term_of_PBE0-D4": 90.4}, "in_rev-vdW-DF2": {"mean_bonds_Å": {"relaxed_crystal": {"Ti–C": 2.259}, "gas": {"Ti–C": 2.259}}, "crystal": {"density_g_per_cm3": 1.439, "short_contacts_between_molecules_Å": {"C···H": 2.58, "H···H": 2.12, "C···C": 3.5}, "lowest_optical_modes_at_Γ_cm-1": "20 29 38 40 42 44 49 49 51 54 56 57", "space_group": "P2_1/c", "hall_symbol": "-P 2ybc", "cell_Å_and_degrees": [12.503, 7.907, 11.173, 90.0, 114.262, 90.0], "fractional_sites": "Ti 0.2235 0.0251 0.4552; C 0.4048 0.9784 0.7803; C 0.1611 0.2903 0.4330; C 0.0881 0.1978 0.3188; C 0.2861 0.2889 0.5003; C 0.1223 0.0804 0.2438; C 0.3689 0.1935 0.4706; C 0.2375 0.0260 0.2646; C 0.3474 0.0766 0.3654; C 0.1984 0.7399 0.4823; C 0.1173 0.8312 0.5176; C 0.3139 0.7840 0.5734; C 0.1833 0.9322 0.6298; C 0.3053 0.9029 0.6652; H 0.4112 0.9201 0.8729; H 0.4890 0.9584 0.7729; H 0.3924 0.1149 0.7890; H 0.1158 0.3573 0.4842; H 0.9940 0.2052 0.2936; H 0.3210 0.3550 0.5945; H 0.0506 0.0094 0.1695; H 0.4593 0.1990 0.5444; H 0.2414 0.9202 0.2038; H 0.4237 0.0044 0.3705; H 0.1770 0.6530 0.4001; H 0.0221 0.8276 0.4658; H 0.3957 0.7371 0.5726; H 0.1478 0.0201 0.6797"}, "gas": {"Ti(C7H7)(C5H4Me)": {"search": "The learned potential OrbMol-v2 relaxed 16 shaken starts, with any groups turned, and no other isomer tried. DFT relaxed the shape that it has in the crystal's start, and the potential's lowest. They ended within 0.3 kJ/mol. One ring was then turned halfway to its next atom and it was relaxed again, which gained under 0.3 kJ/mol, if anything.", "ligand_atoms_at_bonding_distance": "Ti has 12 C", "dipole_D": 1.83, "symmetry_within_0.3_Å": {"symmetry_number": 1}, "lowest_modes_cm-1": "5 79 88 139 163 250 285 321 324 325 341 416", "structure_Å": "Ti -0.104 -0.132 -0.160; C 1.259 2.192 1.931; C 1.538 -1.562 -0.541; C 0.528 -1.752 -1.531; C 1.383 -1.402 0.870; C -0.887 -1.823 -1.356; C 0.180 -1.387 1.637; C -1.642 -1.724 -0.148; C -1.167 -1.527 1.184; C -1.320 1.743 -0.782; C -0.120 1.728 -1.547; C -0.961 1.894 0.589; C 0.974 1.870 -0.645; C 0.460 1.975 0.683; H 1.395 3.270 2.124; H 0.757 1.759 2.809; H 2.259 1.740 1.852; H 2.546 -1.396 -0.924; H 0.871 -1.711 -2.566; H 2.290 -1.130 1.414; H -1.474 -1.826 -2.276; H 0.296 -1.105 2.685; H -2.724 -1.666 -0.274; H -1.937 -1.339 1.934; H -2.330 1.629 -1.170; H -0.049 1.601 -2.625; H -1.651 1.918 1.432; H 2.029 1.872 -0.914"}}}, "doubts": ["Some of these results are doubtful; see the notes after them."], "notes_on_the_results": {"doubts": ["Free Ti(C7H7)(C5H4Me) has 1 mode under 15 cm⁻¹ in size. Unless it's only a group's turning, such a mode swings too far in the harmonic model, and each may overstate the pressure two to four times."]}, "run_times": ["r²SCAN single point on a molecule, to choose its spin, in VASP, 4 runs (28 atoms): 47 to 184 s each on 16 vCPUs (AMD EPYC, Intel Xeon).", "rev-vdW-DF2 relaxation of a molecule in VASP, 4 runs (28 atoms): 331 to 1,716 s each on 16 vCPUs (AMD EPYC, Intel Xeon).", "rev-vdW-DF2 relaxation of a crystal and its cell in VASP (112 atoms): 1,314 s on 16 vCPUs (AMD EPYC).", "rev-vdW-DF2 force constants of a crystal by finite differences in VASP, 5 runs (224 atoms): 2,277 to 2,420 s each on 32 vCPUs (AMD EPYC, Intel Xeon).", "phonons and free energies from the force constants, in Phonopy (112 atoms): 5 s on 4 vCPUs (Intel Xeon).", "single points on a crystal, up to r²SCAN+rVV10, in VASP (112 atoms): 583 s on 16 vCPUs (Intel Xeon).", "single points on a crystal, up to PBE0, in VASP (112 atoms): 4,077 s on 16 vCPUs (AMD EPYC).", "rev-vdW-DF2 single point on a molecule in its crystal's shape, in VASP (28 atoms): 76 s on 16 vCPUs (AMD EPYC).", "a search of a molecule's shapes, with the learned potential OrbMol-v2 (28 atoms): 46 s on 8 vCPUs (AMD EPYC).", "rev-vdW-DF2 force constants of a molecule by finite differences in VASP, 2 runs (28 atoms): 1,321 to 1,620 s each on 16 vCPUs (AMD EPYC).", "single points on a molecule, up to r²SCAN+rVV10, in VASP (28 atoms): 259 s on 16 vCPUs (AMD EPYC).", "single points on a molecule, up to PBE0, in VASP (28 atoms): 169 s on 16 vCPUs (AMD EPYC)."]}